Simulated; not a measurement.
{"formula": "FeOTe", "space_group": "Cmmm", "property": "altermagnetism and spin splitting", "method": {"name": "r²SCAN", "program": "dft", "known_error": "Its classing of a given order agreed with a second analysis for all 137 antiferromagnets in our tests, so it is as sure as the calculated order and structure."}, "notes": ["In the calculated order, spins are opposed in half of the Fe–Fe pairs at 2.96 Å and in all at 3.87 Å. The real crystal's pattern can be another.", "The values leave out spin–orbit coupling.", "The remaining notes are on the crystal's structure and ground state.", "Without a U, r²SCAN can turn an insulating oxide or halide with moments into a metal.", "r²SCAN can give a metal moments that are too large, or that the real one lacks, and can choose the wrong order."], "caution": "The crystal's structure or ground state is in some doubt; see the notes after the results.", "structure": {"cell": {"a": 3.868, "b": 4.494, "c": 5.869}, "sites": [["Fe", "2a", 0, 0, 0], ["O", "2b", 0.5, 0, 0], ["Te", "2d", 0, 0, 0.5]], "relaxed_in": "r²SCAN", "starting_structure": "a calculated one from the Alexandria database"}, "values": {"is_altermagnet": false, "largest_spin_moment_within_a_sphere_μB": 3.39}, "ground_state": {"method": "r²SCAN", "program": "dft", "energy_above_hull_meV_per_atom": 214, "magnetic_order": "antiferromagnetic"}, "notes_on_the_results": {"notes": ["It isn't an altermagnet, since a translation takes one spin's atoms to the other's, which makes the two spins' bands the same at every k-point. None of the orders that were searched is one.", "The remaining notes are on the crystal's structure and ground state.", "The crystal's relaxation began in space group Pmmn with 6 atoms in the primitive cell, and ended within 0.03 Å of the higher symmetry of space group Cmmm.", "Another structure of this formula, one from Alexandria in space group Amm2, lies 49 meV per atom below the crystal."]}}